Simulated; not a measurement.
{"material": "amorphous Zr₆₁Si₂₀Ta₁₉ oxide", "family": "optical oxide films and glasses", "design": {"base": "Zr", "second": "Si", "second_percent": 20, "third": "Ta", "third_percent": 19, "fourth": null, "fourth_percent": 0}, "nominal_atomic_percent": {"O": 67.69, "Si": 6.46, "Ta": 6.14, "Zr": 19.71}, "method": "One cell of this glass, which learned potentials quenched from the melt and DFT then relaxed. One cell's values scatter about the glass's. Springs kept the hot anions from pairing. So fast a quench leaves more disorder than a real glass has, and the composition may really crystallise or unmix. VASP then calculated the cells in r²SCAN+rVV10 at one k-point, without spin. A cell counts as relaxed if no force is over 0.15 eV/Å. A learned potential proposes how the ions follow a strain or a field, and directions in which it slides are pinned. That can leave one cell's modulus a fifth too high. The moduli are Voigt's averages, an upper bound. Neighbours are counted within 1.32 times the cation's usual distance to its three nearest anions, and their means are over the cations. The mean bond length averages each kind of bond's median. The formation energy is from the elements' crystals and molecules, whose runs had their own cutoff and k-meshes, with no correction. The electrons' responses are plain r²SCAN's. The spectrum is of independent electrons on a finer mesh, with the empty bands raised by HSE06's shift. Tauc's line is fitted where α is 30,000 to 200,000 per cm, and no gap is given where it ends well below the cells' lowest transitions. The index is at 633 nm, from ε∞ in a finite field, with that spectrum's dispersion.", "check_against_measurements": {"summary": "Against measurements on dense films and bulk glasses of oxides and oxynitrides, this method's mean error, and its root-mean-square error in a change, were: density 1% low and 5% (45 cases); Young's modulus 18% low and 21% (29 cases); index 1% high and 3% (34 cases); dielectric constant κ 3% low and 37% (76 cases); Tauc gap 13% low and 23% (31 cases, and 1 with no value). Over amorphous materials of all sorts, they were 1% high and 2% for 50 bond lengths, and 1% high and 13% for 53 coordination numbers. No formation energy or thermal conductivity was compared.", "properties": {"density": {"bar": "met", "least_change_taken_as_resolved": "12%"}, "Young's modulus": {"bar": "missed, with an error in a change of 21% (23% among films), against a bar of 11% and 64% for predicting no change", "least_change_taken_as_resolved": "26%"}, "refractive index": {"bar": "missed, with an error in a change of 4.1% among films, against a bar of 3.5% and 19% for predicting no change", "least_change_taken_as_resolved": "7%"}, "dielectric constant κ": {"bar": "missed, with an error in a change of 37% (45% among films), against a bar of 15% and 90% for predicting no change", "least_change_taken_as_resolved": "57%"}, "Tauc gap": {"bar": "missed, with an error in a change of 23%, against a bar of 9% and 39% for predicting no change", "least_change_taken_as_resolved": "26%"}, "mean bond length": {"bar": "missed, with an error in a change of 2.7% among films, against a bar of 2% and 22% for predicting no change", "least_change_taken_as_resolved": "4%"}, "mean coordination number": {"bar": "missed, with an error in a change of 13% (15% among films), against a bar of 10% and 69% for predicting no change", "least_change_taken_as_resolved": "17%"}}}, "known_limit": "In the comparison with measurements, five of nine films with much La or Zr had a calculated κ of 1.6 to 1.8 times the measured one, though two of LaLuO₃ had a third too little. So a rise in κ that comes from adding either may not be real.", "atoms_in_the_cell": {"O": 69, "Si": 7, "Ta": 6, "Zr": 20}, "density_g_per_cm3": 5.168, "youngs_modulus_gpa": 117.632, "mean_coordination": 5.788, "mean_bond_length_angstrom": 2.035, "formation_energy_ev_per_atom": -3.369, "static_dielectric_constant": 15.57, "refractive_index": 2.004, "tauc_gap_ev": 5.254, "bulk_modulus_gpa": 97.563, "shear_modulus_gpa": 45.276, "electronic_dielectric_constant": 3.889, "hse06_gap_between_levels_at_gamma_ev": 5.231, "failures": [], "structure_from_the_learned_potential": {"cubic_cell_side_angstrom": 11.076, "positions_angstrom": {"O": [[8.83, 5.539, 7.823], [2.719, 7.315, 4.362], [2.49, 0.554, 5.565], [2.367, 7.094, 6.994], [4.638, 5.664, 0.879], [6.859, 9.181, 6.008], [3.455, 3.551, 10.235], [9.705, 9.992, 6.885], [3.522, 3.238, 4.923], [8.105, 8.937, 0.902], [4.266, 3.739, 7.679], [4.576, 1.423, 8.811], [4.143, 0.37, 3.606], [8.05, 3.886, 0.535], [3.291, 2.319, 2.179], [0.63, 2.807, 3.946], [9.784, 7.914, 5.21], [10.004, 7.073, 1.227], [0.068, 7.696, 7.416], [4.996, 10.665, 7.041], [6.62, 9.82, 3.295], [8.326, 7.646, 3.274], [9.339, 3.89, 4.876], [10.757, 0.551, 8.573], [5.401, 7.155, 3.535], [0.149, 9.444, 1.56], [1.8, 4.292, 0.782], [0.301, 5.295, 6.101], [9.67, 9.696, 9.948], [7.329, 10.914, 8.45], [6.052, 3.284, 9.531], [4.259, 9.285, 5.002], [1.135, 8.001, 9.545], [10.952, 2.38, 6.54], [4.787, 8.103, 7.728], [2.907, 8.95, 2.155], [6.692, 5.836, 9.432], [1.387, 10.659, 10.805], [5.265, 8.376, 1.202], [0.8, 9.033, 4.37], [10.667, 4.644, 10.85], [10.589, 3.154, 8.896], [0.166, 6.475, 3.443], [0.477, 2.068, 0.252], [4.492, 10.897, 0.635], [5.877, 1.956, 6.254], [9.135, 1.915, 3.501], [1.825, 2.108, 8.395], [9.415, 10.067, 3.717], [1.47, 0.375, 2.741], [7.791, 0.277, 5.197], [1.933, 10.161, 7.979], [6.071, 9.524, 10.001], [6.481, 1.405, 3.479], [10.189, 3.921, 2.221], [5.383, 3.159, 1.1], [6.997, 0.451, 1.064], [8.191, 2.778, 7.076], [1.391, 5.485, 8.835], [9.557, 0.612, 1.076], [1.84, 6.845, 1.187], [7.321, 6.572, 1.062], [4.975, 5.684, 5.957], [7.57, 7.944, 8.09], [8.921, 7.016, 10.022], [3.538, 8.791, 10.449], [8.319, 1.651, 9.894], [3.219, 5.029, 2.878], [6.457, 3.913, 4.693]], "Si": [[8.607, 7.417, 0.457], [0.223, 1.905, 8.013], [7.992, 6.52, 8.772], [1.291, 6.989, 8.26], [10.18, 3.181, 3.646], [4.838, 9.438, 0.03], [4.487, 3.016, 9.106]], "Ta": [[0.442, 0.317, 1.121], [3.614, 4.046, 1.351], [6.692, 8.045, 2.529], [8.736, 9.469, 5.48], [4.967, 3.812, 5.863], [6.19, 9.252, 7.947]], "Zr": [[5.661, 10.885, 5.022], [2.357, 1.878, 4.001], [8.118, 0.281, 2.748], [3.642, 6.979, 2.385], [1.779, 8.68, 0.277], [0.719, 7.084, 5.401], [0.258, 5.503, 1.548], [6.437, 4.83, 0.054], [7.699, 2.435, 5.083], [8.085, 10.676, 10.487], [10.3, 8.273, 3.028], [3.094, 0.476, 7.514], [9.593, 2.865, 11.037], [2.581, 9.768, 3.913], [11.02, 9.661, 8.47], [6.959, 1.806, 8.313], [4.098, 7.411, 5.921], [9.969, 4.19, 6.857], [5.136, 1.213, 1.884], [1.311, 3.82, 9.911]]}}, "structure_relaxed_by_dft": {"cubic_cell_side_angstrom": 11.06, "positions_angstrom": {"O": [[8.817, 5.547, 7.792], [2.718, 7.31, 4.36], [2.498, 0.541, 5.554], [2.369, 7.097, 6.981], [4.626, 5.658, 0.904], [6.829, 9.166, 5.995], [3.449, 3.535, 10.236], [9.693, 9.981, 6.878], [3.504, 3.253, 4.907], [8.106, 8.941, 0.919], [4.24, 3.695, 7.667], [4.581, 1.403, 8.829], [4.151, 0.373, 3.59], [8.019, 3.89, 0.534], [3.285, 2.311, 2.181], [0.64, 2.846, 3.927], [9.785, 7.894, 5.207], [9.999, 7.072, 1.225], [0.066, 7.678, 7.405], [4.998, 10.652, 7.043], [6.611, 9.804, 3.286], [8.318, 7.642, 3.295], [9.32, 3.898, 4.849], [10.729, 0.55, 8.583], [5.377, 7.141, 3.564], [0.139, 9.45, 1.548], [1.78, 4.289, 0.774], [0.317, 5.273, 6.093], [9.675, 9.685, 9.959], [7.333, 10.898, 8.442], [6.046, 3.299, 9.516], [4.257, 9.285, 5.002], [1.125, 7.992, 9.535], [10.921, 2.355, 6.508], [4.779, 8.082, 7.727], [2.903, 8.937, 2.154], [6.684, 5.853, 9.417], [1.423, 10.653, 10.792], [5.266, 8.359, 1.209], [0.796, 9.012, 4.345], [10.637, 4.636, 10.827], [10.577, 3.152, 8.866], [0.167, 6.449, 3.434], [0.494, 2.073, 0.226], [4.478, 10.877, 0.622], [5.863, 1.942, 6.229], [9.149, 1.886, 3.512], [1.817, 2.09, 8.367], [9.398, 10.038, 3.718], [1.466, 0.378, 2.749], [7.782, 0.265, 5.183], [1.918, 10.14, 7.95], [6.065, 9.5, 9.99], [6.491, 1.407, 3.46], [10.154, 3.885, 2.183], [5.37, 3.157, 1.093], [6.989, 0.448, 1.059], [8.177, 2.779, 7.052], [1.405, 5.475, 8.827], [9.551, 0.635, 1.073], [1.833, 6.835, 1.193], [7.318, 6.576, 1.069], [4.972, 5.667, 5.982], [7.586, 7.956, 8.056], [8.917, 7.021, 10.004], [3.532, 8.75, 10.434], [8.306, 1.661, 9.884], [3.169, 5.018, 2.878], [6.438, 3.904, 4.663]], "Si": [[8.602, 7.424, 0.456], [0.211, 1.891, 7.986], [7.988, 6.533, 8.749], [1.299, 6.979, 8.252], [10.164, 3.176, 3.632], [4.827, 9.409, 0.032], [4.482, 2.999, 9.105]], "Ta": [[0.456, 0.333, 1.113], [3.591, 4.032, 1.347], [6.678, 8.019, 2.545], [8.716, 9.441, 5.478], [4.954, 3.8, 5.856], [6.176, 9.249, 7.941]], "Zr": [[5.658, 10.883, 5.018], [2.349, 1.88, 4.003], [8.118, 0.268, 2.741], [3.623, 6.961, 2.4], [1.768, 8.672, 0.283], [0.725, 7.067, 5.399], [0.255, 5.491, 1.553], [6.413, 4.841, 0.051], [7.684, 2.435, 5.053], [8.075, 10.668, 10.473], [10.291, 8.263, 3.025], [3.093, 0.48, 7.511], [9.573, 2.868, 11.053], [2.581, 9.764, 3.917], [10.999, 9.638, 8.456], [6.962, 1.809, 8.307], [4.116, 7.408, 5.913], [9.95, 4.183, 6.841], [5.135, 1.208, 1.868], [1.304, 3.8, 9.892]]}}, "run_times": ["melt and quench on the learned potential PET-MAD-S 1.6 (with VASP's single points, to correct its pressure), 6 runs (96 to 102 atoms): 4,011 to 5,627 s each on 4 vCPUs (AMD EPYC, Intel Xeon).", "r²SCAN+rVV10 relaxation in VASP, 6 runs (96 to 102 atoms): 279 to 871 s each on 16 vCPUs (AMD EPYC, Intel Xeon).", "r²SCAN response to a field in VASP, 4 runs (99 to 102 atoms): 972 to 2,328 s each on 16 vCPUs (AMD EPYC, Intel Xeon).", "r²SCAN+rVV10 force constants in VASP, 4 runs (99 to 102 atoms): 443 to 729 s each on 16 vCPUs (AMD EPYC, Intel Xeon).", "r²SCAN+rVV10 elastic constants in VASP, 6 runs (96 to 102 atoms): 641 to 1,389 s each on 16 vCPUs (AMD EPYC, Intel Xeon).", "HSE06 levels in VASP, 4 runs (99 to 102 atoms): 167 to 267 s each on 16 vCPUs (AMD EPYC, Intel Xeon).", "r²SCAN optical spectrum in VASP, 4 runs (99 to 102 atoms): 352 to 960 s each on 16 vCPUs (AMD EPYC, Intel Xeon).", "r²SCAN response to a field in VASP (again, by damped steps, as the Born charges had missed their sum rule) (99 atoms): 1,782 s on 16 vCPUs (Intel Xeon)."]}